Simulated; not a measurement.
{"series": "Non-metal atoms through graphene with a 21.8° tilt boundary of pentagons and heptagons", "what_changes": "the atom", "about": "These values are gathered from the members' own records, and the series may have further members that aren't given here. A pair of members is compared in the methods that have both. The methods disagree on it if two put it in opposite orders, each by more than any stated margin, and it's otherwise too close to tell if one is within that margin. Signs are counted likewise. A percentage is null where the mean size is within the margin. Agreement between methods doesn't show that they're right.", "quantities": [{"quantity": "the barrier for one neutral atom to pass through, from where it lands on the upper face (0 where it falls into the opening; a low one can hide a deep trap, as it leaves out the energy to get away), in eV", "methods_and_checks": ["Plane-wave PAW DFT in VASP 6.6.1, on a neutral, free-standing sheet. r²SCAN+rVV10 (in TaS₂ and NbS₂, rev-vdW-DF2) relaxed the minima and paths, which the learned potential PET-MAD-S 1.6 proposed, and the other functionals are single points at its structures. Energies are static, with no zero-point terms. This kind missed its only measured barrier: r²SCAN+rVV10 gives 4.2 eV for H through flat graphene, four times the 1.0 eV that one lab infers for it (Sun et al., arXiv:1912.09220), perhaps of another process. H's binding to graphene is within 3% of a value inferred from its lifetime on graphite, and Si's bond in graphene's vacancy within 4% of its imaged length. Six of seven observed sites or moments are right. The exception is H on h-BN, which is seen on B in a thin film, and here rests unbonded. Nothing is checked for the chalcogenides, or for a barrier at a defect. The search can miss a lower path or minimum. Two random cases that were searched again, harder and from another seed, gave the same within 1 meV, which is too few to say how often. The cell's size is still untested for atoms. The other functionals are at the main one's lattice constant, so part of their spread is strain. In graphene and h-BN, RPBE gains about 0.8 eV for each Å by which the sheet's bonds lengthen in all, which can be most of a low barrier, and rev-vdW-DF2 a third of that. "], "members": [{"member": "H", "note": "In r²SCAN+rVV10 the top lies 1.3 eV over the free atom, so a landed atom leaves the sheet more easily than it passes, unless leaving has as high a barrier, which wasn't calculated.", "r²SCAN+rVV10": 2.98, "HSE06+D3(BJ)": 3.19, "rev-vdW-DF2": 3.04, "RPBE+D3(0)": 2.91}, {"member": "C", "note": "In r²SCAN+rVV10 the top lies 1.8 eV under the free atom, so the barrier and any rate are only those of moving between two bound sites, and not of getting free. In r²SCAN+rVV10 the cell's moment is 0 μB at the upper landing and 2 at the top, so the barrier assumes that the spin changes freely on the way. In r²SCAN+rVV10 the opening holds the atom 2.0 eV more tightly than the perfect sheet's face does, so getting away costs more than passing. The guest is one of the sheet's own elements, so it can fill an empty site, or change places with one of the sheet's atoms. Only its own passage was searched, and such an exchange may be far easier, so no rate is given.", "r²SCAN+rVV10": 1.2, "HSE06+D3(BJ)": 1.16, "rev-vdW-DF2": 1.36, "RPBE+D3(0)": 1.48}, {"member": "N", "note": "In r²SCAN+rVV10 the top lies 1.1 eV under the free atom, so the barrier and any rate are only those of moving between two bound sites, and not of getting free. In r²SCAN+rVV10 the opening holds the atom 1.7 eV more tightly than the perfect sheet's face does, so getting away costs more than passing.", "r²SCAN+rVV10": 1.06, "HSE06+D3(BJ)": 0.97, "rev-vdW-DF2": 1.07, "RPBE+D3(0)": 1.2}, {"member": "F", "note": "In r²SCAN+rVV10 the top lies 3.1 eV over the free atom, so a landed atom leaves the sheet more easily than it passes, unless leaving has as high a barrier, which wasn't calculated.", "r²SCAN+rVV10": 5.18, "HSE06+D3(BJ)": 5.29, "rev-vdW-DF2": 5.16, "RPBE+D3(0)": 5.25}, {"member": "Si", "note": "In r²SCAN+rVV10 the top lies 2.4 eV over the free atom, so a landed atom leaves the sheet more easily than it passes, unless leaving has as high a barrier, which wasn't calculated. 1 of the proposed minima didn't relax in DFT, and could be lower.", "r²SCAN+rVV10": 4.02, "HSE06+D3(BJ)": 4.31, "rev-vdW-DF2": 3.85, "RPBE+D3(0)": 3.36}, {"member": "S", "note": "In r²SCAN+rVV10 the top lies 4.2 eV over the free atom, so a landed atom leaves the sheet more easily than it passes, unless leaving has as high a barrier, which wasn't calculated. 1 of the proposed minima didn't relax in DFT, and could be lower.", "r²SCAN+rVV10": 5.26, "HSE06+D3(BJ)": 5.48, "rev-vdW-DF2": 4.99, "RPBE+D3(0)": 4.74}, {"member": "Cl", "note": "In r²SCAN+rVV10 the top lies 7.7 eV over the free atom, so a landed atom leaves the sheet more easily than it passes, unless leaving has as high a barrier, which wasn't calculated. 1 of the proposed minima didn't relax in DFT, and could be lower.", "r²SCAN+rVV10": 8.6, "HSE06+D3(BJ)": 8.65, "rev-vdW-DF2": 8.25, "RPBE+D3(0)": 8.27}, {"member": "Se", "note": "In r²SCAN+rVV10 the top lies 6.1 eV over the free atom, so a landed atom leaves the sheet more easily than it passes, unless leaving has as high a barrier, which wasn't calculated.", "r²SCAN+rVV10": 6.96, "HSE06+D3(BJ)": 7.25, "rev-vdW-DF2": 6.65, "RPBE+D3(0)": 6.32}, {"member": "Br", "note": "In r²SCAN+rVV10 the top lies 9.9 eV over the free atom, so a landed atom leaves the sheet more easily than it passes, unless leaving has as high a barrier, which wasn't calculated. 1 of the proposed minima didn't relax in DFT, and could be lower.", "r²SCAN+rVV10": 10.72, "HSE06+D3(BJ)": 11.02, "rev-vdW-DF2": 10.09, "RPBE+D3(0)": 9.85}], "agreement": {"margin": 0.1, "all methods": {"on_each_member's_sign": {"agree": 9, "disagree": 0}, "on_each_pair's_order": {"agree": 35, "disagree": 1}}, "HSE06+D3(BJ) against r²SCAN+rVV10": {"on_each_member's_sign": {"agree": 9, "disagree": 0}, "on_each_pair's_order": {"agree": 35, "disagree": 0, "too_close_to_tell": 1}, "mean_difference": 0.149, "mean_absolute_difference_as_percent_of_the_mean_size": 3.5, "mean_absolute_difference_in_changes_between_members_as_percent_of_their_mean_size": 4.5}, "rev-vdW-DF2 against r²SCAN+rVV10": {"on_each_member's_sign": {"agree": 9, "disagree": 0}, "on_each_pair's_order": {"agree": 35, "disagree": 0, "too_close_to_tell": 1}, "mean_difference": -0.169, "mean_absolute_difference_as_percent_of_the_mean_size": 4.3, "mean_absolute_difference_in_changes_between_members_as_percent_of_their_mean_size": 7.5}, "RPBE+D3(0) against r²SCAN+rVV10": {"on_each_member's_sign": {"agree": 9, "disagree": 0}, "on_each_pair's_order": {"agree": 35, "disagree": 0, "too_close_to_tell": 1}, "mean_difference": -0.289, "mean_absolute_difference_as_percent_of_the_mean_size": 7.8, "mean_absolute_difference_in_changes_between_members_as_percent_of_their_mean_size": 12.7}}}, {"quantity": "the atom's binding energy in the deepest minimum that was found at the opening with the sheet's atoms in their places, from the free atom (positive where it binds), in eV", "methods_and_checks": ["Plane-wave PAW DFT in VASP 6.6.1, on a neutral, free-standing sheet. r²SCAN+rVV10 (in TaS₂ and NbS₂, rev-vdW-DF2) relaxed the minima and paths, which the learned potential PET-MAD-S 1.6 proposed, and the other functionals are single points at its structures. Energies are static, with no zero-point terms. This kind missed its only measured barrier: r²SCAN+rVV10 gives 4.2 eV for H through flat graphene, four times the 1.0 eV that one lab infers for it (Sun et al., arXiv:1912.09220), perhaps of another process. H's binding to graphene is within 3% of a value inferred from its lifetime on graphite, and Si's bond in graphene's vacancy within 4% of its imaged length. Six of seven observed sites or moments are right. The exception is H on h-BN, which is seen on B in a thin film, and here rests unbonded. Nothing is checked for the chalcogenides, or for a barrier at a defect. The search can miss a lower path or minimum. Two random cases that were searched again, harder and from another seed, gave the same within 1 meV, which is too few to say how often. The cell's size is still untested for atoms. The other functionals are at the main one's lattice constant, so part of their spread is strain. In graphene and h-BN, RPBE gains about 0.8 eV for each Å by which the sheet's bonds lengthen in all, which can be most of a low barrier, and rev-vdW-DF2 a third of that. "], "members": [{"member": "H", "r²SCAN+rVV10": 1.63, "HSE06+D3(BJ)": 1.59, "rev-vdW-DF2": 1.8, "RPBE+D3(0)": 1.76}, {"member": "C", "r²SCAN+rVV10": 3.02, "HSE06+D3(BJ)": 2.86, "rev-vdW-DF2": 3.3, "RPBE+D3(0)": 3.26}, {"member": "N", "r²SCAN+rVV10": 2.13, "HSE06+D3(BJ)": 2.04, "rev-vdW-DF2": 2.6, "RPBE+D3(0)": 2.5}, {"member": "F", "r²SCAN+rVV10": 2.11, "HSE06+D3(BJ)": 1.9, "rev-vdW-DF2": 2.48, "RPBE+D3(0)": 2.22}, {"member": "Si", "note": "1 of the proposed minima didn't relax in DFT, and could be lower.", "r²SCAN+rVV10": 1.59, "HSE06+D3(BJ)": 1.64, "rev-vdW-DF2": 1.72, "RPBE+D3(0)": 1.38}, {"member": "S", "note": "1 of the proposed minima didn't relax in DFT, and could be lower.", "r²SCAN+rVV10": 1.02, "HSE06+D3(BJ)": 1.0, "rev-vdW-DF2": 1.31, "RPBE+D3(0)": 1.15}, {"member": "Cl", "note": "1 of the proposed minima didn't relax in DFT, and could be lower.", "r²SCAN+rVV10": 0.95, "HSE06+D3(BJ)": 0.81, "rev-vdW-DF2": 1.18, "RPBE+D3(0)": 1.06}, {"member": "Se", "r²SCAN+rVV10": 0.81, "HSE06+D3(BJ)": 0.75, "rev-vdW-DF2": 1.12, "RPBE+D3(0)": 0.96}, {"member": "Br", "note": "1 of the proposed minima didn't relax in DFT, and could be lower.", "r²SCAN+rVV10": 0.79, "HSE06+D3(BJ)": 0.63, "rev-vdW-DF2": 0.9, "RPBE+D3(0)": 0.82}], "agreement": {"margin": 0.1, "all methods": {"on_each_member's_sign": {"agree": 9, "disagree": 0}, "on_each_pair's_order": {"agree": 31, "disagree": 0, "too_close_to_tell": 5}}, "HSE06+D3(BJ) against r²SCAN+rVV10": {"on_each_member's_sign": {"agree": 9, "disagree": 0}, "on_each_pair's_order": {"agree": 31, "disagree": 0, "too_close_to_tell": 5}, "mean_difference": -0.0922, "mean_absolute_difference_as_percent_of_the_mean_size": 6.6, "mean_absolute_difference_in_changes_between_members_as_percent_of_their_mean_size": 11.3}, "rev-vdW-DF2 against r²SCAN+rVV10": {"on_each_member's_sign": {"agree": 9, "disagree": 0}, "on_each_pair's_order": {"agree": 31, "disagree": 0, "too_close_to_tell": 5}, "mean_difference": 0.262, "mean_absolute_difference_as_percent_of_the_mean_size": 16.8, "mean_absolute_difference_in_changes_between_members_as_percent_of_their_mean_size": 15.8}, "RPBE+D3(0) against r²SCAN+rVV10": {"on_each_member's_sign": {"agree": 9, "disagree": 0}, "on_each_pair's_order": {"agree": 31, "disagree": 0, "too_close_to_tell": 5}, "mean_difference": 0.118, "mean_absolute_difference_as_percent_of_the_mean_size": 10.5, "mean_absolute_difference_in_changes_between_members_as_percent_of_their_mean_size": 19.3}}}]}